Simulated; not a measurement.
{"formula": "TiTa3Nb", "space_group": "C2/m", "property": "surface energy and work function", "of": {"face": "(5 1 0)", "termination": "TiTa3Nb, with TiTa3Nb at 2.32 Å beneath it as cut"}, "method": {"name": "r²SCAN on a slab", "program": "dft", "known_error": "In our r²SCAN tests on four faces of Fe and Ni, work functions were 0.25 to 1.0 eV too low, and Fe's mean surface energy matched measurement; other magnets' are untested."}, "notes": ["The slab was started in the crystal's magnetic order, and no other was tried at the face.", "The surface stress is rough: in our test on one face of a metal, it went from 0.8 to 1.9 N/m with the mesh and the thickness.", "The cut breaks 18.3 Ta–Ta (2.83 to 3.33 Å), 13.0 Ta–Nb (2.82 to 3.33 Å), 13.0 Ti–Ta (2.85 to 3.32 Å), 5.2 Ti–Nb (3.27 to 3.28 Å), 1.3 Nb–Nb (3.36 Å) and 1.3 Ti–Ti (2.78 Å) bonds per nm², for the two new faces together.", "The slab is bare and stoichiometric. A learned potential (PET-OMat) chose its cut and starting positions, from which r²SCAN relaxed it. A reconstruction may have been missed, and no other thickness was tried.", "The values leave out spin–orbit coupling."], "caution": "The crystal's structure or ground state is in some doubt; see the notes after the results.", "values": {"surface_energy_J_per_m2": 2.35, "work_function_eV": 4.61, "tensile_surface_stress_averaged_over_directions_N_per_m": 2.0, "outer_atoms_move_out_from_slab_middle_A": {"Ti": 0.01, "Ta": -0.14, "Nb": -0.08}}, "structure": {"cell": {"a": 13.553, "b": 4.634, "c": 5.729, "beta": 97.81}, "sites": [["Ti", "4i", 0.0983, 0, 0.4551], ["Ta", "4i", 0.101, 0, 0.9513], ["Ta", "4i", 0.2986, 0, 0.3449], ["Ta", "4i", 0.4989, 0, 0.2534], ["Nb", "4i", 0.3009, 0, 0.8403]], "relaxed_in": "r²SCAN", "starting_structure": "a calculated one from the Alexandria database", "slab": {"atoms": 50, "thickness_A": 11.6, "surface_cell": {"a": 5.73, "b": 13.42, "gamma": 93.9}}}, "ground_state": {"method": "r²SCAN", "program": "dft", "energy_above_hull_meV_per_atom": 39, "magnetic_order": "ferromagnetic", "kind_of_order_is_decided_in_this_method": false}, "notes_on_the_results": {"notes": ["The remaining notes are on the crystal's structure and ground state.", "The magnetic order is undecided, since the lowest states are too close to rank with confidence. DFT often gives a metal weak moments that the real one lacks, so this one's may not be real.", "Spin–orbit coupling takes the ground state's largest spin moment from 0.20 to 0.10 μB."]}, "run_times": {"this_property": ["The learned potential PET-OMat, first guess at the structure, which DFT may not use (10 atoms): 6 s on 4 vCPUs (AMD EPYC).", "The learned potential PET-OMat, screening and relaxations of candidate slabs, 4 runs (at most 96 atoms): from 27 s (1 face) to 2.1 min (17 faces) on 16 vCPUs, summing to 3.8 min.", "r²SCAN relaxation in a fixed cell, 3 runs (spin-polarised, cell with vacuum): from 52 s (20 atoms, 56 k-points, 7 steps) to 6.4 min (50 atoms, 21 k-points, 6 steps) on 16 vCPUs, summing to 12 min.", "r²SCAN single point, 6 runs (spin-polarised): from 54 s (20 atoms, 120 k-points, cell with vacuum) to 4.2 min (50 atoms, 50 k-points, cell with vacuum) on 16 vCPUs, summing to 14 min.", "Together these used 8.2 vCPU-hours.", "These runs were for 3 cuts of its faces together."]}}